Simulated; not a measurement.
{"formula": "CrSbS3", "space_group": "P2_1/m", "property": "magnetocrystalline anisotropy and orbital moments", "method": {"name": "r²SCAN with spin–orbit coupling, in the projected form, by second variation", "program": "dft", "known_error": "On insulators with first-row d³ or high-spin d⁵ ions in our tests, it missed the measured anisotropy by up to 0.35 meV per magnetic atom. On eight of those in the DFT code, second variation missed by up to 0.13 meV, which was half of that crystal's measured value, and gave the wrong sign for one with a tiny anisotropy. r²SCAN has no unique form for spins that can tilt. On 60 random magnets with small cells, in the DFT code but with older PAW data and coarser k-meshes, the spin–orbit part in its multicollinear form, which we trust less, differed from the projected form's by a median of 21%, and had the other sign for 6. In the projected form, second variation came within 10% of self-consistent runs for 56 of the 58 of those that had both."}, "notes": ["These values belong to the calculated collinear order, which may well not be the real one, and another order would have others.", "The anisotropy is for 0 K, and includes the dipolar energy. We haven't tested the orbital moments against measurements.", "An element's sites are numbered as they come in the structure.", "The remaining notes are on the crystal's structure and ground state.", "Without a U, the gap in r²SCAN+rVV10 of a compound with moments on an open d shell can be several times too narrow.", "r²SCAN+rVV10 can choose the wrong magnetic order, or give one to a crystal that really has none."], "caution": "Some of these results are doubtful; see the notes after them.", "structure": {"cell": {"a": 6.513, "b": 3.62, "c": 9.01, "beta": 90.33}, "sites": [["Cr", "2e", 0.0708, 0.25, 0.1685], ["Sb", "2e", 0.4192, 0.25, 0.8013], ["S", "2e", 0.0751, 0.25, 0.6796], ["S", "2e", 0.3872, 0.25, 0.3366], ["S", "2e", 0.8008, 0.25, 0.9858]], "relaxed_in": "r²SCAN+rVV10", "starting_structure": "a calculated one from the Alexandria database"}, "values": {"anisotropy_constant_MJ_per_m3": 0.063, "anisotropy_energy_meV_per_magnetic_atom": 0.042, "easy_axis": "[1 0 0.83]", "hard_axis": "b", "direction_is_clear_of_the_known_error": false, "spin_magnetisation_T": 0.33, "orbital_moments_μB": {"spins along [1 0 0.83]": {"Cr": -0.016, "Sb": -0.002}, "spins along [1 0 −0.63]": {"Cr": -0.017, "Sb": -0.004}}}, "ground_state": {"method": "r²SCAN+rVV10", "program": "dft", "energy_above_hull_meV_per_atom": 83, "magnetic_order": "ferromagnetic", "kind_of_order_is_decided_in_this_method": false}, "notes_on_the_results": {"notes": ["Spin–orbit coupling is added to the collinear state by second variation. In r²SCAN the spin moments within atomic spheres are Cr 2.82, S1 −0.07, S2 −0.05, S3 −0.07 μB. Without spin–orbit coupling, and on a rough k-mesh, the gap is about 0.6 eV.", "The easiest direction comes out as [1 0 0.83]. Spins along [1 0 −0.63] cost 0.042 meV per magnetic atom more, and along b, the hardest, 0.067. The barrier between the first two is K = 0.063 MJ/m³, to within about 0.001 from the k-points and their smearing. K is less than semilocal functionals usually miss by in an insulator, so which direction is easier isn't settled.", "In meV per magnetic atom, the energy along [1 0 −0.63] less that along [1 0 0.83] is made of +0.0304 from spin–orbit coupling in second variation and +0.0113 from the dipolar fields between the atoms (without a sample's shape). Half the change in each element's spin–orbit energy is Cr +0.0107, Sb +0.0182, S +0.0027. That splits what two elements cause together equally between them, and would add up to the first part if second order were exact.", "Orbital moments are means over a site's atoms, projected on orthogonalised (Löwdin) atomic orbitals, in second variation, and positive where parallel to the atom's spin.", "The anisotropy field 2|K|/M would be 0.48 T and the hardness 0.85, but no field, magnetic hardness or energy product is given as a value, since K's sign isn't settled.", "The dipolar part is summed over the spin density of the run without spin–orbit coupling. It leaves out each atom's field on itself, taking an atom to be all the points that lie nearest to it. With touching spheres as the atoms, it would be +0.0099 meV per magnetic atom, in place of +0.0113.", "In its projected form, r²SCAN sees the spin density only along the direction that is being tested, so a tilt of the spins away from that direction has no exchange field.", "The finest k-mesh has 576 points, with a smearing of 0.05 eV. The directions are compared by their free energies at that smearing. The PAW data and the cutoff, of 528 eV, are the defaults of the DFT code.", "The remaining notes are on the crystal's structure and ground state.", "The crystal lies 83 meV per atom above another structure of this formula, one from the Materials Project in space group Pnma.", "The magnetic order is undecided, since the lowest states are too close to rank with confidence.", "The gap depends on the order: in r²SCAN+rVV10 and on the same k-points, another state, with opposed spins and no net moment, has a gap that is 0.20 eV wider."]}, "run_times": {"this_property": ["r²SCAN single point (10 atoms, 72 k-points, spin-polarised): 17 s on 4 vCPUs (Intel Xeon).", "NumPy and SciPy, dipolar sum over the spin density: 8 s on 4 vCPUs (Intel Xeon).", "r²SCAN single point with force-theorem magnetic anisotropy, continued from the converged state (10 atoms, 72 k-points, 576-point k-mesh for the non-self-consistent bands, spin-polarised): 2.2 min on 4 vCPUs (Intel Xeon).", "Together these used 10 vCPU-minutes."]}}